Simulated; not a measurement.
{"formula": "Fr4NpF10", "space_group": "I4/m", "property": "orbital make-up of the electronic states", "method": {"name": "r²SCAN+U (U = 1 eV on Np), with Löwdin's projections of the states", "program": "dft", "known_error": "We haven't tested it with a U on an f shell, and without a U another choice of orbitals often changes a share by 10 to 60% of itself, and typically moves a centre by 0.1 eV, or by 0.3 for an early metal's d and 0.7 for a metal's p."}, "notes": ["The DFT code projects the states on free atoms' orbitals, made orthogonal by Löwdin's method, and our own script averages over energy, so counts and shares are approximate.", "A shell's centre is the mean energy of the middle 80% of its filled states, over all its element's atoms, and its marks are the means around their 10% and 90% points. Its count includes its share of the bonds, so a formally empty shell has one too.", "What a shell has below the lowest energy that is counted, as in the 2s bands of N, O and F, is left out, so its count can be short.", "Energies are from the valence-band top, and states are counted down to −12 eV. A shell may have gaps between its marks, so its centre is a mean and needn't be a level. Weight in a distant band can pull a mark far out, and the centre too.", "The U lowers the filled states of the shell that it acts on and raises the empty ones, so these figures depend on its size.", "In reality the 5f states of Np are much changed by spin–orbit coupling and by correlation, which are left out, so their figures are only a rough guide.", "The shares of the highest filled and the lowest empty state are means over any states that are degenerate with them. Those within 0.3 eV can differ, since a flatter band nearby can outweigh that state.", "The rest of the states lies in shells that aren't named, such as most elements' outer s, or in no orbital, as between the atoms. Most metals' empty p shells aren't projected on, so their neighbours' counts and shares take in part of that weight.", "The d shell of Np is wide enough to take in part of the neighbours' states, so its weight in the filled states can be too high.", "The remaining notes are on the crystal's structure and ground state.", "Nearly all the compounds of Fr from which the hull is built are copies of like elements' compounds, so a missing competing phase is likelier than usual.", "The ground state's moments on neptunium are the spins alone, without the orbital moments that spin–orbit coupling brings. The real moments on neptunium, and their order, may be quite different, or they may vanish.", "With spin–orbit coupling a gap in r²SCAN+U is usually too narrow, so it needn't be nearer the real one than the gap without.", "r²SCAN+U can choose the wrong magnetic order, or give one to a crystal that really has none."], "caution": "The crystal's structure or ground state is in some doubt; see the notes after the results.", "structure": {"cell": {"a": 10.394, "c": 6.893}, "sites": [["Fr", "8h", 0.1966, 0.4046, 0], ["Np", "2a", 0, 0, 0], ["F", "4d", 0, 0.5, 0.25], ["F", "16i", 0.0783, 0.1473, 0.1776]], "relaxed_in": "r²SCAN+U (U = 1 eV on Np)", "starting_structure": "a guess, made by putting other elements into another crystal's structure, with its cell estimated from like compounds, by learned potentials and a fit to DFT's volumes"}, "values": {"filled_shells": {"Np 6d": {"electrons_per_atom": 1.3, "centre_eV": -4.64, "lower_mark_eV": -5.1, "upper_mark_eV": -3.9}, "Np 5f": {"electrons_per_atom": 3.3, "centre_eV": -2.93, "lower_mark_eV": -4.5, "upper_mark_eV": -1.0}, "F 2p": {"electrons_per_atom": 5.5, "centre_eV": -2.64, "lower_mark_eV": -4.8, "upper_mark_eV": -0.1}}, "shares_within_0.3_eV_of_the_valence_band_top_percent": {"F 2p": 90, "the rest": 9}, "shares_within_0.3_eV_of_the_conduction_band_bottom_percent": {"Np 5f": 79, "F 2p": 19, "the rest": 2}, "shares_of_the_highest_filled_state_percent": {"F 2p": 89, "the rest": 11}, "shares_of_the_lowest_empty_state_percent": {"Np 5f": 73, "F 2p": 24, "the rest": 3}, "other_spins_edge_below_the_valence_band_top_eV": 0.03, "other_spins_edge_above_the_conduction_band_bottom_eV": 0.87, "top_and_bottom_have_opposite_spins": false}, "ground_state": {"method": "r²SCAN+U", "program": "dft", "energy_above_hull_meV_per_atom": 0, "magnetic_order": "ferromagnetic", "kind_of_order_is_decided_in_this_method": false}, "notes_on_the_results": {"notes": ["The remaining notes are on the crystal's structure and ground state.", "The magnetic order is undecided, since the lowest states are too close to rank with confidence.", "The electrons with a U may settle in several states, and this is the lowest that a search found in this cell."]}, "run_times": {"this_property": ["r²SCAN+U single point with density of states (15 atoms, 5×5×5 k-mesh, 10×10×10 k-mesh for the density of states, spin-polarised): 2.3 min on 16 vCPUs (Intel Xeon)."]}}